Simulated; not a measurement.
{"formula": "Ba3In2Ge3", "space_group": "Cmcm", "property": "plasma frequency and Fermi velocity", "method": {"name": "r²SCAN", "program": "The DFT code and BoltzTraP2 26.3.1", "known_error": "In our tests on 28 metals, its plasma frequencies missed the measured ones by 13% in the median and were mostly too high, most of all in the magnets Fe and FeSn, at 1.7 and 2.6 times the measured."}, "notes": ["BoltzTraP2 interpolated the bands from 207 irreducible k-points. The sums over the Fermi surface are at 300 K, without spin–orbit coupling. The plasma frequency is Drude's, unscreened. All electrons are taken to have one mean free path λ, which isn't calculated. Correlations that make electrons heavier are left out."], "caution": "Some of these results are doubtful; see the notes after them.", "values": {"plasma_frequency_eV": 1.23, "rms_fermi_velocity_1e5_m_per_s": 3.21, "resistivity_times_mean_free_path_1e-16_ohm_m2": 111, "lowest_plasma_frequency_eV": 1.1, "highest_plasma_frequency_eV": 1.41, "resistivity_times_mean_free_path_along_best_axis_1e-16_ohm_m2": 84.0, "resistivity_times_mean_free_path_along_worst_axis_1e-16_ohm_m2": 138}, "structure": {"cell": {"a": 4.713, "b": 13.156, "c": 16.016}, "sites": [["Ba", "4c", 0, 0.1587, 0.25], ["Ba", "8f", 0, 0.4351, 0.1067], ["In", "8f", 0, 0.2604, 0.5923], ["Ge", "4c", 0, 0.8524, 0.25], ["Ge", "8f", 0, 0.1339, 0.0481]], "relaxed_in": "r²SCAN", "starting_structure": "a calculated one from the Alexandria database"}, "ground_state": {"method": "r²SCAN", "program": "dft", "energy_above_hull_meV_per_atom": 52, "magnetic_order": "none"}, "notes_on_the_results": {"notes": ["The plasma frequency is 1.41 eV along a, 1.16 along c and 1.10 along b, with a root mean square of 1.23. On their own k-mesh, these sums have 0.17 states per eV and atom at the Fermi level.", "The resistivity times λ is 84.0 × 10⁻¹⁶ Ω m² along a, 129 along b and 138 along c, with a harmonic mean of 111.", "In this method it has few carriers, whose number rests on a slight overlap of the bands, so these figures are only rough."]}, "run_times": {"this_property": ["r²SCAN single point with band energies, 5 runs (16 atoms, 96 k-points): from 16 s (bands at 96 k-points) to 96 s (bands at 320 k-points) on 16 vCPUs, summing to 3.3 min.", "BoltzTraP2, band interpolation and Boltzmann transport, 3 runs (16 atoms, 8 bands): from 3 s (40 irreducible k-points) to 3 s (207 irreducible k-points) on 4 vCPUs (AMD EPYC), summing to 9 s.", "Together these used 53 vCPU-minutes."]}}